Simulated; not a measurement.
{"formula": "KTl2Cu2F7", "space_group": "I4/mmm", "property": "Bader charges", "method": {"name": "r²SCAN+U (U = 3 eV on Cu), with Bader's analysis of the density", "program": "our DFT code", "known_error": "In our tests on over 100 crystals, our DFT code's and VASP's mean charges of an element differed by 0.01 e in the median, and by about 0.3 e at most, in perchlorates, where our DFT code's match a calculation with all the electrons."}, "notes": ["A Bader charge is not an oxidation state: in a salt it's usually smaller, and in an alloy it also counts how the atoms share the space.", "Our own script averages the atoms' charges, and gives any maximum of the density on a bond between two like atoms of a non-metal or metalloid to those atoms.", "The values leave out spin–orbit coupling.", "The remaining notes are on the crystal's structure and ground state.", "In our tests on five chlorides and bromides, the gap in r²SCAN with a U was up to 1.5 eV too narrow. We have tested no fluoride, whose gap may be several eV too narrow.", "r²SCAN+U can choose the wrong magnetic order, or give one to a crystal that really has none.", "Where Cu is beyond divalent, the gap and the moments can be false: r²SCAN with a U gave both to LaCuO₃, whose films are paramagnetic metals (Wang et al., arXiv:2504.07369, 2025)."], "values": {"mean_charges_e": {"K": 0.9, "Tl": 0.87, "Cu": 1.44, "F": -0.79}, "mean_basin_volumes_Å3": {"K": 17.4, "Tl": 28.4, "Cu": 8.5, "F": 13.2}}, "structure": {"cell": {"a": 4.162, "c": 21.214}, "sites": [["K", "2a", 0, 0, 0], ["Tl", "4e", 0, 0, 0.1806], ["Cu", "4e", 0, 0, 0.4094], ["F", "2b", 0, 0, 0.5], ["F", "4e", 0, 0, 0.3209], ["F", "8g", 0, 0.5, 0.0892]], "relaxed_in": "r²SCAN+U (U = 3 eV on Cu)", "starting_structure": "a calculated one from the Alexandria database"}, "ground_state": {"method": "r²SCAN+U", "program": "our DFT code", "energy_above_hull_meV_per_atom": 15, "magnetic_order": "antiferromagnetic"}, "run_times": {"this_property": ["Our DFT code, r²SCAN+U single point with Bader charges (24 atoms, 100 k-points, spin-polarised): 49 s on 16 vCPUs (Intel Xeon)."]}}